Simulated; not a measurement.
{"formula": "IrPd2Al3", "space_group": "P4/mmm", "property": "relaxed structure and formation energy", "method": {"name": "r²SCAN", "program": "our DFT code", "known_error": "On alloys and other crystals with few anions or none in our tests, it missed measured formation enthalpies by 0.05 eV per atom and volumes by 1.5% on average. Its competing phases and elements may have used any of our builds. Put on one zero, their energies agreed within 0.13 meV per atom in nine of ten, but about one magnetic run in fifty ended in another state."}, "notes": ["A learned potential took the relaxation's first steps, and DFT finished it. No distortion of lower symmetry was looked for, except any that an order of spins or orbitals brings, so the crystal may be unstable against one.", "The values with spin–orbit coupling rest on a further run, with no atom moved. All the others leave it out. In our tests on six compounds, our DFT code and VASP differed by 0.01 eV per atom on average in the coupling's effect on the formation energy.", "The hull is built from a list of measured and predicted phases of these elements, in the same method. Most of those were relaxed by a learned potential and then loosely by DFT, which in a few left the potential's cell as it was.", "In our tests the cohesive energies of 22 transition metals missed by 0.4 eV per atom on average, and a compound carries its elements' errors in proportion.", "The states at the Fermi level are averaged over about 0.1 eV.", "A label such as Al1 counts that element's sites, in the structure's order.", "The formation energy is relative to fcc Ir, fcc Pd (ferromagnetic in r²SCAN, unlike the real metal; the moments lower that metal by about 10 meV per Pd atom) and fcc Al.", "Our list of phases has no other structure of this formula, so none was compared."], "structure": {"cell": {"a": 2.968, "c": 9.493}, "sites": [["Ir", "1a", 0, 0, 0], ["Pd", "2g", 0, 0, 0.3296], ["Al", "1d", 0.5, 0.5, 0.5], ["Al", "2h", 0.5, 0.5, 0.1618]], "relaxed_in": "r²SCAN", "before_relaxation": {"source": "a calculated one from the Alexandria database", "space_group": "P4/mmm", "cell": {"a": 2.955, "c": 9.827}, "sites": [["Ir", "1a", 0, 0, 0], ["Pd", "2g", 0, 0, 0.3317], ["Al", "1d", 0.5, 0.5, 0.5], ["Al", "2h", 0.5, 0.5, 0.1616]]}}, "values": {"formation_energy_eV_per_atom": -0.934, "energy_above_hull_meV_per_atom": 29, "cohesive_energy_eV_per_atom": 5.28, "band_gap_eV": 0.0, "states_at_fermi_level_per_eV_per_atom": 0.24, "unenhanced_sommerfeld_coefficient_mJ_per_K2_per_mol_of_atoms": 0.57, "density_g_per_cm3": 9.65, "volume_Å3_per_atom": 13.94, "magnetic_order": "none", "formation_energy_with_spin_orbit_eV_per_atom": -0.921, "band_gap_with_spin_orbit_eV": 0.0, "states_at_fermi_level_with_spin_orbit_per_eV_per_atom": 0.24, "dimensions_of_bonding": 3, "is_polar": false, "nearest_neighbours_Å": {"Ir–Al": 2.6, "Pd–Al": 2.63}, "neighbours": {"Ir": "8 Al at 2.60 Å and 4 Ir at 2.97 Å", "Pd": "8 Al (4 at 2.63 and 4 at 2.65 Å) and 4 Pd at 2.97 Å", "Al1": "8 Pd at 2.65 Å and 4 Al at 2.97 Å", "Al2": "4 Ir at 2.60 Å, 4 Pd at 2.63 Å and 4 Al at 2.97 Å"}, "shortest_distances_of_other_pairs_Å": {"Ir–Pd": 3.13}, "lowest_mixture_of_other_formulas": [{"formula": "PdAl", "space_group": "P2_13", "share_of_atoms": 0.667, "formation_energy_eV_per_atom": -0.926, "structure_is_from": "the Materials Project"}, {"formula": "IrAl", "space_group": "Pm-3m", "share_of_atoms": 0.333, "formation_energy_eV_per_atom": -1.037, "structure_is_from": "the Materials Project"}], "energy_above_that_mixture_meV_per_atom": 29}, "notes_on_the_results": {"notes": ["No lower state came from starting with parallel or opposed spins."]}, "run_times": {"relaxation_and_ground_state": ["The learned potential PET-MAD, first guess at the structure, which DFT may not use (6 atoms): 13 s on 4 vCPUs (AMD EPYC).", "Our DFT code, r²SCAN single point, 11 runs: from 4 s (6 atoms, 400 k-points, light settings) to 18 s (12 atoms, 200 k-points, spin-polarised, light settings) on 4 vCPUs (AMD EPYC), summing to 1.8 min.", "Our DFT code, r²SCAN relaxation (6 atoms, 486 k-points, 7 steps): 14 s on 4 vCPUs (AMD EPYC).", "Our DFT code, r²SCAN single point with band energies (6 atoms, 588 k-points, bands at 247 k-points): 11 s on 4 vCPUs (AMD EPYC).", "Our DFT code, r²SCAN single point with density of states (6 atoms, 200 k-points, 1,600-point k-mesh for the density of states): 10 s on 4 vCPUs (AMD EPYC).", "Our DFT code, r²SCAN+SOC single point with density of states (6 atoms, 200 k-points, 1,600-point k-mesh for the density of states): 10 s on 16 vCPUs (AMD EPYC).", "Together these used 13 vCPU-minutes."]}}